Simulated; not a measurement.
{"formula": "MnNbCl6", "space_group": "C2/c", "property": "Bader charges", "method": {"name": "r²SCAN+U+rVV10 (U = 1.7 eV on Mn), with Bader's analysis of the density", "program": "our DFT code", "known_error": "In our tests on over 100 crystals, our DFT code's and VASP's mean charges of an element differed by 0.01 e in the median, and by about 0.3 e at most, in perchlorates, where our DFT code's match a calculation with all the electrons."}, "notes": ["A Bader charge is not an oxidation state: in a salt it's usually smaller, and in an alloy it also counts how the atoms share the space.", "Our own script averages the atoms' charges, and gives any maximum of the density on a bond between two like atoms of a non-metal or metalloid to those atoms.", "The remaining notes are on the crystal's structure and ground state.", "r²SCAN+U+rVV10 can choose the wrong magnetic order, or give one to a crystal that really has none."], "caution": "The crystal's structure or ground state is in some doubt; see the notes after the results.", "structure": {"cell": {"a": 6.21, "b": 11.044, "c": 11.578, "beta": 90.46}, "sites": [["Mn", "4e", 0, 0.0093, 0.25], ["Nb", "4e", 0, 0.3305, 0.25], ["Cl", "8f", 0.1512, 0.1747, 0.1276], ["Cl", "8f", 0.1698, 0.488, 0.1296], ["Cl", "8f", 0.1871, 0.1596, 0.6291]], "relaxed_in": "r²SCAN+U+rVV10 (U = 1.7 eV on Mn)", "starting_structure": "a calculated one, made by putting other elements into a structure from the Materials Project or the Crystallography Open Database and relaxing it with the learned potential PET-OMat"}, "values": {"mean_charges_e": {"Mn": 1.45, "Nb": 2.2, "Cl": -0.61}, "mean_basin_volumes_Å3": {"Mn": 11.1, "Nb": 12.1, "Cl": 29.2}}, "ground_state": {"method": "r²SCAN+U+rVV10", "program": "our DFT code", "energy_above_hull_meV_per_atom": 41, "magnetic_order": "ferrimagnetic"}, "notes_on_the_results": {"notes": ["The remaining notes are on the crystal's structure and ground state.", "The crystal's relaxation began in space group P-31c with 16 atoms in the primitive cell, and didn't keep that symmetry.", "The crystal has moments on Nb, which has no U, and in our tests on such compounds the gap in r²SCAN+U+rVV10 was typically a third of HSE06's."]}, "run_times": {"this_property": ["Our DFT code, r²SCAN+U+rVV10 single point with Bader charges (32 atoms, 72 k-points, spin-polarised): 5.7 min on 16 vCPUs (Intel Xeon)."]}}